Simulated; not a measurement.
{"subject": "Diffusion of one Rh adatom at a B step (with a triangular microfacet) of Mg(0001)", "series": ["Adatoms at a B step (with a triangular microfacet) of Mg(0001), in which the adatom changes", "Rh adatoms at a B step (with a triangular microfacet) of metals' close-packed faces, in which the substrate's metal changes"], "substrate": "The cell has Mg₁₀₈ and one adatom, in 9.53 × 22.60 Å at 90°, and is 26.6 Å high. It was cut from the hcp crystal (a = 3.177 Å in r²SCAN+rVV10, and r²SCAN+rVV10's c/a of 1.618), with close-packed rows along x, and its lowest 54 atoms are held. The slab is the vicinal (1 0 -1 8) face, whose straight steps have no kinks and lie only four or five rows apart. The clean slab was relaxed in each semilocal method, also from one random shake, which found nothing lower by over 0.02 eV. No other reconstruction was tried, whatever the real face does.", "method": {"r²SCAN+rVV10": "Plane-wave PAW in the DFT code, with a cutoff of 450 eV (the middle of a smooth one), 4 × 2 k-points shifted off Γ, Gaussian smearing of 0.15 eV extrapolated to zero, and a dipole correction. Sites and saddles were run without spin, unless a test of each found a lower magnetic state. Each site and saddle is converged to 0.03 eV/Å on DFT's own forces, and each saddle's DFT curvature along its path is negative or nearly zero, unless a doubt says otherwise. Forces had an SCF tolerance of 1e-6 eV an atom, which is looser than the default. Each energy had the default, and the program's search for lower electronic states.", "PBEsol": "Converged in the same way at its own lattice constant (-0.0%), with a cutoff of 420 eV. r²SCAN+rVV10's points didn't give its barriers, so it had a search of its own, from those paths.", "RPBE": "Converged in the same way at its own lattice constant (+1.7%), with a cutoff of 420 eV. Its points began at r²SCAN+rVV10's, and it had no search of its own for other sites or paths.", "search": "The learned potential PET-MAD-S v1.6.0, corrected to this case's 21 r²SCAN+rVV10 points, proposed the structures. From 23 unlike places it found 6 sites and traced 7 paths between sites. Exchange with the surface's atoms isn't covered. Every energy here is DFT's, but which sites a saddle joins, and the stability of each point in other directions, rest on that corrected potential.", "left_out": "The energies have no zero-point or thermal part, and no spin–orbit coupling. The cell is neutral, and the surface has no defects but those named."}, "known_errors": ["Against 5 measured barriers along steps, r²SCAN+rVV10's median error is 35% (0.27 eV), and against 10 measured Ehrlich–Schwoebel barriers it is 0.15 eV (120% of their mean size), with 0.68 eV the worst. PBEsol's are 39% and 136%, and RPBE's 30% and 98%. Always guessing the median measured value would err by 18% and 0.05 eV (44%), so both miss our marks. It was noticed afterwards that one measured descent probably counts from a trap at the step's brink. Counted so, r²SCAN+rVV10's median error falls to 0.10 eV (85%), which still misses. Real steps have kinks, at which descent can be easier. On flat faces, mostly of metals, r²SCAN+rVV10's barriers have a median error of 26% against 87 measurements, which misses our mark of 20%.", "Against 26 measured adsorption energies of metal atoms, nearly all on metals, r²SCAN+rVV10's median error is 26% (0.53 eV; always guessing the measured median gives 15%), and it binds too strongly in 21. That misses our mark of 10%.", "A harder search from other starts, begun on another potential, was made for 7 random cases of this sort (1 slower one had not ended, and may do worse). It changed none of 27 barriers by over 0.03 eV, and 1 more had a value in only one of the searches. Rearranged structures are only met by chance, and it met one over 0.1 eV below the usual search's lowest in none of those cases.", "In 4 random cases at steps, one more layer with a finer k-mesh and more vacuum changed barriers by a mean of 0.02 eV (4% of their mean size) and at most 0.05 eV, and adsorption energies by a mean of 0.01 eV (1% or less of their mean size) and at most 0.01 eV. It changed one case's Ehrlich–Schwoebel barriers by more, from +0.09 to -0.06 eV by a hop, and from -0.07 to -0.16 by exchange. Wider terraces weren't tried. "], "meanings": "An adsorption energy is from the clean slab and the free atom, and is negative where the atom binds. The terrace's hop runs along the step, between the first and second rows behind the edge's own. A barrier for descending counts from the lowest site at the brink, or from the terrace's if the brink has none. An Ehrlich–Schwoebel barrier is the descent's saddle less that of the terrace's hop. In an exchange the adatom takes the place of an atom of the edge, and pushes it out to the step's foot. Exchange on the terrace and along the foot isn't covered, though on some (100) faces it is the terrace's easier move.", "doubts": ["Some of these results are doubtful; see the notes after them."], "energies_eV": {"barrier for hopping on the terrace": {"r²SCAN+rVV10": 0.189, "PBEsol": 0.177, "RPBE": 0.185}, "barrier for hopping along the step's foot": {"r²SCAN+rVV10": 0.379, "RPBE": 0.398}, "energy at the step's foot, from the terrace": {"r²SCAN+rVV10": -1.248, "PBEsol": -1.247, "RPBE": -1.021}, "adsorption energy at the step's foot": {"r²SCAN+rVV10": -5.315, "PBEsol": -6.246, "RPBE": -4.929}, "adsorption energy in the rearranged structure": {"r²SCAN+rVV10": -6.326}}, "not_found": ["PBEsol has no barrier for hopping along the step's foot, as it didn't converge on a saddle at the top of the path.", "r²SCAN+rVV10 has no barrier for descending by a hop, as the paths that were tried lead down into a rearranged structure.", "PBEsol has no barrier for descending by a hop, as the paths that were tried lead down into a rearranged structure."], "agreement_between_methods": ["The barrier for hopping along the step's foot spans 0.019 eV among these 2 methods, or 5% of their mean size.", "The adsorption energy at the step's foot spans 1.317 eV among these 3 methods, or 24% of their mean size.", "They agree on the sign of each energy that more than one of them gives."], "sites_and_saddles_in_r²SCAN+rVV10": {"terrace site": {"nearest_neighbours_A": "2 Mg at 2.43, 1 Mg at 2.65, 1 Mg at 2.69", "distance_beyond_the_edge's_row_A": -4.07, "height_over_the_edge's_row_A": 1.44, "most_displaced_atom_of_the_slab": "Mg, by 0.45 Å", "adatom's_Hirshfeld_moment_muB": 0.0, "change_in_the_work_function_eV": 0.04, "atoms_around_the_adatom_A": "Rh 0.00 0.00 0.00; Mg -1.02 -1.21 -1.84; Mg 0.95 1.96 -1.08; Mg 2.06 -0.91 -1.40; Mg -2.07 1.47 -0.88; Mg 0.67 0.50 -3.95"}, "saddle on the terrace": {"energy_over_the_terrace_site_eV": 0.189, "nearest_neighbours_A": "1 Mg at 2.37, 1 Mg at 2.52, 1 Mg at 2.55", "distance_beyond_the_edge's_row_A": -3.42, "height_over_the_edge's_row_A": 1.31, "most_displaced_atom_of_the_slab": "Mg, by 0.67 Å", "adatom's_Hirshfeld_moment_muB": 0.0, "change_in_the_work_function_eV": 0.04, "adatom's_rough_share_of_the_motion_along_the_path": 0.43, "atoms_around_the_adatom_A": "Rh 0.00 0.00 0.00; Mg 1.34 1.22 -1.53; Mg -0.77 -1.73 -1.66; Mg -2.19 0.80 -1.04; Mg 2.23 -1.59 -1.33; Mg -0.46 3.06 -0.24; Mg 0.85 -0.23 -4.10"}, "site at the step's foot": {"energy_over_the_terrace_site_eV": -1.248, "nearest_neighbours_A": "1 Mg at 2.44, 1 Mg at 2.56, 1 Mg at 2.57, 1 Mg at 2.70, 1 Mg at 2.75, 1 Mg at 2.87", "distance_beyond_the_edge's_row_A": 2.11, "height_over_the_edge's_row_A": -0.84, "most_displaced_atom_of_the_slab": "Mg, by 0.54 Å", "adatom's_Hirshfeld_moment_muB": 0.0, "change_in_the_work_function_eV": 0.05, "atoms_around_the_adatom_A": "Rh 0.00 0.00 0.00; Mg 0.71 -0.80 -2.19; Mg -0.96 -2.33 0.48; Mg -0.95 2.02 -1.26; Mg 2.03 -1.75 0.31; Mg 2.08 1.60 -0.83; Mg -2.28 -0.63 -1.63"}, "saddle along the step's foot": {"energy_over_the_terrace_site_eV": -0.869, "nearest_neighbours_A": "1 Mg at 2.47, 1 Mg at 2.50, 2 Mg at 2.54", "distance_beyond_the_edge's_row_A": 2.06, "height_over_the_edge's_row_A": -0.84, "most_displaced_atom_of_the_slab": "Mg, by 0.28 Å", "adatom's_Hirshfeld_moment_muB": 0.0, "change_in_the_work_function_eV": 0.04, "adatom's_rough_share_of_the_motion_along_the_path": 0.56, "atoms_around_the_adatom_A": "Rh 0.00 0.00 0.00; Mg 0.00 -2.43 0.43; Mg 0.00 2.09 -1.38; Mg -1.51 -0.68 -1.92; Mg 1.51 -0.68 -1.92; Mg 3.04 -1.96 0.33; Mg -3.04 -1.96 0.33; Mg -3.08 1.81 -1.00; Mg 3.09 1.81 -1.01"}, "rearranged structure": {"energy_over_the_terrace_site_eV": -2.259, "nearest_neighbours_A": "1 Mg at 2.50, 1 Mg at 2.53, 2 Mg at 2.70, 2 Mg at 2.76, 2 Mg at 2.80", "distance_beyond_the_edge's_row_A": -0.41, "height_over_the_edge's_row_A": -0.59, "most_displaced_atom_of_the_slab": "Mg, by 2.04 Å, with its neighbours 1 Rh at 2.50 Å", "adatom's_Hirshfeld_moment_muB": 0.0, "change_in_the_work_function_eV": -0.07, "atoms_around_the_adatom_A": "Rh 0.00 0.00 0.00; Mg 0.00 2.26 1.06; Mg 0.00 -0.93 -2.36; Mg -2.58 0.30 0.72; Mg 2.59 0.30 0.72; Mg 1.48 -2.33 0.09; Mg -1.49 -2.33 0.09; Mg 1.50 1.75 -1.60; Mg -1.50 1.75 -1.60; Mg 3.14 -0.89 -2.20; Mg -3.15 -0.89 -2.20"}}, "clean_surface": {"work_function_eV": {"r²SCAN+rVV10": 3.8, "PBEsol": 3.73, "RPBE": 3.61}}, "free_atom": {"moment_muB": {"r²SCAN+rVV10": 3.0, "PBEsol": 3.0, "RPBE": 3.0}}, "notes_on_the_results": {"doubts": ["The search met a structure in which the atom has gone beneath the surface, or displaced or reacted with its atoms, and which is 1.01 eV lower in r²SCAN+rVV10 and 0.98 eV lower in PBEsol. So any barriers are those of a metastable adatom, and the barrier to that structure, which wasn't calculated, may be lower.", "In r²SCAN+rVV10 and PBEsol a path between sites leads down into a rearranged structure, on the corrected potential. It wasn't counted as a hop, so the atom may well sink or react before it hops, and no rates are given."]}, "run_times": ["r²SCAN+rVV10 relaxation of a bulk metal in the DFT code (2 atoms): 15 s on 8 vCPUs (AMD EPYC).", "r²SCAN+rVV10 relaxation of a clean slab (108 atoms): 522 s on 16 vCPUs (AMD EPYC).", "search for sites and paths on the learned potential PET-MAD-S v1.6.0 (109 atoms): 596 s on 8 vCPUs (AMD EPYC).", "r²SCAN+rVV10 single points that steer the search in the DFT code, 6 runs (109 atoms): 11 to 23 s each on one H100.", "search for sites and paths on the learned potential PET-MAD-S v1.6.0, corrected to the DFT points so far, 8 runs (109 atoms): 161 to 637 s each on 8 vCPUs (AMD EPYC, Intel Xeon).", "r²SCAN+rVV10 points that settle a minimum, and its search for lower states, in the DFT code, 4 runs (109 atoms): 39 to 56 s each on one H100.", "r²SCAN+rVV10 points that settle a saddle, and its search for lower states, in the DFT code, 3 runs (109 atoms): 42 to 44 s each on one H100.", "r²SCAN+rVV10 single point of a clean slab, with the search for lower states, in the DFT code (108 atoms): 567 s on 16 vCPUs (Intel Xeon).", "r²SCAN+rVV10 states of a free atom in the DFT code (1 atoms): 35 s on 8 vCPUs (AMD EPYC).", "r²SCAN+rVV10 single points for the adatom's vibrations in the DFT code, 2 runs (109 atoms): 24 to 33 s each on one H100.", "PBEsol relaxation of a bulk metal in the DFT code (2 atoms): 7 s on 8 vCPUs (AMD EPYC).", "PBEsol relaxation of a clean slab, 2 runs (108 atoms): 67 to 362 s each on 16 vCPUs (AMD EPYC 9755, Intel Xeon Platinum 8488C).", "PBEsol single point of a clean slab, with the search for lower states, in the DFT code (108 atoms): 469 s on 16 vCPUs (AMD EPYC 9755).", "PBEsol states of a free atom in the DFT code (1 atoms): 15 s on 8 vCPUs (AMD EPYC).", "PBEsol points that settle a minimum, and its search for lower states, in the DFT code, 3 runs (109 atoms): 47 to 55 s each on one H100.", "PBEsol points that settle a saddle, and its search for lower states, in the DFT code, 5 runs (109 atoms): 33 to 79 s each on one H100.", "PBEsol single points that steer the search in the DFT code, 2 runs (109 atoms): 15 to 18 s each on one H100.", "RPBE relaxation of a bulk metal in the DFT code (2 atoms): 7 s on 8 vCPUs (AMD EPYC).", "RPBE relaxation of a clean slab, 2 runs (108 atoms): 47 to 486 s each on 16 vCPUs (AMD EPYC 9755, Intel Xeon Platinum 8488C).", "RPBE single point of a clean slab, with the search for lower states, in the DFT code (108 atoms): 495 s on 16 vCPUs (AMD EPYC 9755).", "RPBE states of a free atom in the DFT code (1 atoms): 13 s on 8 vCPUs (AMD EPYC).", "RPBE points that settle a minimum, and its search for lower states, in the DFT code, 2 runs (109 atoms): 33 to 34 s each on one H100.", "RPBE points that settle a saddle, and its search for lower states, in the DFT code, 3 runs (109 atoms): 33 to 69 s each on one H100."]}